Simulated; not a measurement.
{"formula": "CsRb2VCl6", "space_group": "P2_1/m", "property": "relaxed structure and formation energy", "method": {"name": "r²SCAN+U+rVV10 (U = 1 eV on V)", "program": "dft", "known_error": "On oxides and halides with a U in our tests, it missed measured formation enthalpies by 0.03 eV per atom and volumes by 2% on average. Its competing phases and elements may have used any of our builds. Put on one zero, their energies agreed within 0.13 meV per atom in nine of ten, but about one magnetic run in fifty ended in another state."}, "notes": ["A learned potential took the relaxation's first steps, and DFT finished it. No distortion of lower symmetry was looked for, except any that an order of spins or orbitals brings, so the crystal may be unstable against one.", "The hull is built from a list of measured and predicted phases of these elements, in the same method. Most of those were relaxed by a learned potential and then loosely by DFT, which in a few left the potential's cell as it was.", "The energies of the metals with a U, and of O₂, F₂ and Cl₂, each have a shift that is fitted to measured formation enthalpies.", "A label such as Rb1 counts that element's sites, in the structure's order.", "The formation energy is relative to bcc Cs, bcc Rb, V's fitted energy and Cl₂'s fitted energy.", "Our list of phases has no other structure of this formula, so none was compared.", "In our tests on five chlorides and bromides, the gap in r²SCAN with a U was up to 1.5 eV too narrow.", "r²SCAN+U+rVV10 can choose the wrong magnetic order, or give one to a crystal that really has none.", "With a U, an order of the d orbitals can distort a crystal far more than it really does."], "caution": "Some of these results are doubtful; see the notes after them.", "values": {"formation_energy_eV_per_atom": -1.96, "energy_above_hull_meV_per_atom": 58, "band_gap_eV": 1.63, "gap_is_direct": false, "least_direct_gap_eV": 1.69, "density_g_per_cm3": 2.72, "volume_Å3_per_atom": 34.66, "magnetic_order": "antiferromagnetic", "kind_of_order_is_decided_in_this_method": false, "net_moment_μB_per_formula_unit": 0.0, "dimensions_of_bonding": 3, "is_polar": false, "nearest_neighbours_Å": {"V–Cl": 2.38, "Rb–Cl": 3.2, "Cs–Cl": 3.31}, "neighbours": {"Cs": "6 Cl (2 at 3.31, 2 at 3.34 and 2 at 3.43 Å)", "Rb1 and Rb2": "9 Cl at 3.20 to 3.78 Å", "V": "6 Cl at 2.38 to 2.41 Å [VCl₆ octahedron, angles 86 to 93°]", "Cl1 and Cl2": "1 V at 2.39 to 2.40 Å, 3 Rb at 3.20 to 3.54 Å and 1 Cs at 3.31 Å", "Cl3": "1 V at 2.38 Å, 1 Cs at 3.34 Å and 2 Rb at 3.39 Å", "Cl4": "1 V at 2.41 Å, 4 Rb (1 at 3.37, 1 at 3.38 and 2 at 3.78 Å) and 1 Cs at 3.43 Å"}, "lowest_mixture_of_other_formulas": [{"formula": "Rb3VCl6", "space_group": "P2_1/c", "share_of_atoms": 0.667, "formation_energy_eV_per_atom": -2.007, "structure_is_by_analogy": true}, {"formula": "Cs3VCl6", "space_group": "C2/c", "share_of_atoms": 0.333, "formation_energy_eV_per_atom": -2.041, "structure_is_by_analogy": true}], "energy_above_that_mixture_meV_per_atom": 58}, "structure": {"cell": {"a": 9.075, "b": 7.066, "c": 10.812, "beta": 90.61}, "sites": [["Cs", "2e", 0.1662, 0.25, 0.2473], ["Rb", "2e", 0.6606, 0.25, 0.0421], ["Rb", "2e", 0.6634, 0.25, 0.4608], ["V", "2e", 0.3238, 0.25, 0.7479], ["Cl", "2e", 0.3172, 0.25, 0.97], ["Cl", "2e", 0.3199, 0.25, 0.5265], ["Cl", "4f", 0.1435, 0.0058, 0.7476], ["Cl", "4f", 0.4818, 0.5171, 0.2499]], "relaxed_in": "r²SCAN+U+rVV10 (U = 1 eV on V)", "before_relaxation": {"source": "a calculated one from the Alexandria database", "space_group": "Pmmn", "origin_choice": 2, "cell": {"a": 7.253, "b": 11.125, "c": 9.119}, "sites": [["Cs", "2a", 0.25, 0.25, 0.1718], ["Rb", "4e", 0.25, 0.0467, 0.6612], ["V", "2b", 0.25, 0.75, 0.3188], ["Cl", "4e", 0.25, 0.5332, 0.3147], ["Cl", "4f", 0.5113, 0.25, 0.8612], ["Cl", "4f", 0.5223, 0.25, 0.487]]}}, "notes_on_the_results": {"notes": ["The crystal's relaxation began in space group Pmmn with 20 atoms in the primitive cell, and didn't keep that symmetry.", "The magnetic order is undecided, since the lowest states are too close to rank with confidence. The spins lie 7.1 Å or more apart and hardly couple, so they would be paramagnetic at all but the lowest temperatures.", "Occupations of the d shells' natural orbitals, out of 1 for each spin, with U = 1 eV on V: V, majority 0.99 × 2, 0.29, 0.28, 0.13 and minority 0.23 × 2, 0.09, 0.07 × 2.", "The electrons with a U may settle in several states, and this is the lowest that a search found in this cell. The orbitals with a U have less symmetry than the starting structure, and the atoms were free to follow.", "The band gap is indirect, from the zone-boundary point k = (0.5, 0.5, 0) to the zone-boundary point k = (0, 0, 0.5). The least direct gap lies at the zone-boundary point k = (0, 0, 0.5). Here k is in the reciprocal axes of the conventional cell."]}, "run_times": {"relaxation_and_ground_state": ["The learned potential PET-OMat, first guess at the structure, which DFT may not use (20 atoms): 12 s on 4 vCPUs (AMD EPYC).", "r²SCAN+U+rVV10 single point, 16 runs (spin-polarised): from 15 s (20 atoms, 12 k-points, light settings) to 37 s (40 atoms, 8 k-points, light settings) on 16 vCPUs (Intel Xeon), summing to 6.6 min.", "r²SCAN+U+rVV10 single point (20 atoms, 18 k-points, light settings): 14 s on 4 vCPUs (Intel Xeon).", "r²SCAN+U+rVV10 search for the lowest filling of the orbitals, 3 runs (20 atoms, 4 k-points, spin-polarised, light settings): 2.0 to 13 min each on 4 vCPUs (Intel Xeon), summing to 27 min.", "r²SCAN+U+rVV10 relaxation, 5 runs (20 atoms, spin-polarised): from 14 s (18 k-points, 2 steps) to 97 s (60 k-points, 2 steps) on 16 vCPUs (Intel Xeon), summing to 4.2 min.", "r²SCAN+U+rVV10 single point with band energies, 2 runs (20 atoms, 60 k-points, spin-polarised): 63 s (bands at 16 k-points) and 2.1 min (bands at 48 k-points) on 16 vCPUs (Intel Xeon).", "Together these used 5.6 vCPU-hours."]}}